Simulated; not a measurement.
{"formula": "MgGeSb2", "space_group": "I-42d", "property": "point defect", "of": {"defect": "Eu on Mg's site"}, "method": {"name": "HSE06 supercell at one k-point, with the atoms held where r²SCAN+rVV10 left them after a search in PBEsol, and corrected for its size", "program": "VASP 6.6.1, with our DFT code for the band gap and the permittivities, and pydefect 0.10.1 for the correction", "known_error": "Levels of a 4f shell weren't checked against measurement, but in r²SCAN Eu's lay 1.1 and 2.9 eV nearer the valence band, in two crystals, than an empirical model of spectra puts them."}, "notes": ["Charges from +3 to −3 were calculated, in a supercell of 48 atoms whose images lie 11.8 Å apart. There, at one mean-value k-point, away from Γ, VASP relaxed 27 defect structures with PBEsol, and then, with r²SCAN+rVV10, the best at each charge that the defect held. A relaxation stops, often at its first step in the second functional, once it is predicted to gain under 4 meV more in the first or 8 meV in the second, and that gain is counted. One that runs out of steps may have up to 50 meV left. The size correction (after Kumagai and Oba) uses a static permittivity of 14.1 to 14.9 by axis.", "Each charge's spin was set by Hund's rule. Only the nearest neighbours are listed, so longer bonds may be left out.", "The remaining notes are on the crystal's structure and ground state.", "Without spin–orbit coupling, a narrow gap in r²SCAN+rVV10 of a compound of Sb, Te, Hg or Tl can be too wide as well as too narrow.", "With spin–orbit coupling a gap in r²SCAN+rVV10 is usually too narrow, so it needn't be nearer the real one than the gap without."], "caution": "Some of these results are doubtful; see the notes after them.", "structure": {"cell": {"a": 6.41, "c": 12.089}, "sites": [["Mg", "4a", 0, 0, 0], ["Ge", "4b", 0, 0, 0.5], ["Sb", "8d", 0.2717, 0.25, 0.125]], "relaxed_in": "r²SCAN+rVV10", "starting_structure": "a calculated one from the Alexandria database"}, "values": {"host_band_gap_eV": 1.0}, "ground_state": {"method": "r²SCAN+rVV10", "program": "our DFT code", "energy_above_hull_meV_per_atom": 94, "magnetic_order": "none"}, "notes_on_the_results": {"notes": ["VASP then ran HSE06 on six of the defect's structures and on the perfect cell, with the atoms held. Those are the states that were stable in r²SCAN or might become so, with any other spin that lay lowest in PBEsol but that neither of the two could hold, and the hybrid hasn't tested any other charge. The valence-band top is the perfect cell's highest level, moved by r²SCAN's step from its k-point to the true top, and the gap of 1.0 eV is HSE06's by our DFT code. These values leave out spin–orbit coupling, which narrows the ground state's gap by 0.16 eV.", "A carrier is widely spread in the hybrid. In so small a cell its exchange with itself and the size correction then make its level too deep, so that isn't settled.", "As the Fermi level rises through the gap, the defect's charge seems to go from +1 to 0. (+1/0) isn't settled, and came out 0.01 eV above the valence-band top and 0.99 eV below the conduction-band bottom. No negative state was found to be stable in the gap (though the crossing (0/−1) lies only 0.21 eV inside the conduction band).", "Counting from the valence-band top, the study from r²SCAN+rVV10's energies, in the same gap, has (+1/0) at 0.06 eV.", "At a charge of +1, with six unpaired electrons and 93% of the atoms' spin on one Eu, it has 6 Sb at 3.06 to 3.68 Å and 1 Ge at 3.63 Å, where Mg had 4 Sb at 2.81 Å, and lies 1.5 Å off the site, and one Sb atom has moved 1.0 Å away from the defect's site. At a charge of 0, with seven unpaired electrons and 99% of the atoms' spin on one Eu, it has 5 Sb at 3.09 to 3.56 Å, 1 Ge at 3.32 Å and 2 Mg at 3.73 Å, where Mg had 4 Sb at 2.81 Å, and lies 1.4 Å off the site, and one Sb atom has moved 1.3 Å away from the defect's site.", "At a charge of +1 a carrier has a wide orbital, which in so small a cell gains up to 0.09 eV too much by exchange with itself, so it may be bound that much less.", "At a charge of −2 and −3 at least one starting structure didn't settle, or rearranged the whole cell, and is left out. Where Eu has a partly filled d or f shell, its levels are less sure, since its structures and spins come from semilocal functionals, and a hybrid too can misplace such a shell. Spin–orbit coupling is left out, though it is strong in the f shell of Eu."]}, "run_times": {"this_property": ["Our DFT code, r²SCAN single point, 2 runs (8 atoms): 8 s (36 k-points) and 11 s (147 k-points) on 4 vCPUs (AMD EPYC).", "Our DFT code, r²SCAN single point with band energies, 2 runs (8 atoms, 5×5×5 k-mesh): 9 s (bands at 7 k-points) and 21 s (bands at 61 k-points) on 4 vCPUs (AMD EPYC).", "Our DFT code, HSE06 single point with band energies (8 atoms, 75 k-points, bands at 3 k-points): 64 s on 16 vCPUs (AMD EPYC).", "Our DFT code, r²SCAN single point with band energies (8 atoms, 75 k-points, bands at 4 k-points): 7 s on 4 vCPUs (AMD EPYC).", "Our DFT code, r²SCAN DFPT Γ-point phonons, permittivity and Born charges with their ground state (8 atoms, 147 k-points, further k-points of its own for the field's response): 59 s on 16 vCPUs (AMD EPYC).", "pydefect, finite-size charge corrections, 35 runs: 2 to 3 s each on 4 vCPUs, summing to 80 s.", "Its runs, timed or not, include those on the perfect crystal, and the semilocal search for the defect's structures."]}}